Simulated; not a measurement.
{"formula": "Rh2ZrSb", "space_group": "P6_3/mmc", "property": "optical response and colour of a metal", "method": {"name": "r²SCAN", "program": "dft", "known_error": "In our tests on 21 metals, its reflectance near 633 nm missed the measured one by 4 percentage points in the median, but by 19 to 28 in copper, TiN and AuAl₂, and in an earlier test by 38 in VN."}, "notes": ["The spectrum is that of independent particles, without local fields or spin–orbit coupling. The free electrons' damping isn't calculated, but taken as 0.1 eV. The transitions between bands are smeared by 0.1 eV, and their lifetimes, which would smooth peaks and dips, are left out.", "A reflectance is a flat surface's at normal incidence, and the colour is that of its mirror reflection in daylight. They and ε are means over polarisations. The film is free-standing and has that mean ε, and the sunlight is AM1.5G. The sphere is far smaller than the wavelength, and a value for a range is a mean over photon energy. The dip is the lowest clear local minimum from 390 to 750 nm, and its place is only rough.", "The lowest plasmon is taken as the first energy at which ε₁ rises through zero with an ε₂ under 2, or under 5 if that zero is sharp. The strongest peak of energy loss can lie far higher. Over 8 eV ε₁ often grazes zero, so the plasmon can be many eV wide, and another zero could have counted. Its energy hasn't been tested against measurement."], "values": {"unscreened_plasma_energy_of_free_electrons_eV": 4.12, "least_unscreened_plasma_energy_over_polarisations_eV": 2.25, "polarisation_of_plasmon_and_onset": "across c", "lowest_plasmon_eV": 13.8, "interband_onset_eV": null, "reflectance_percent": {"450 nm": 51, "550 nm": 40, "633 nm": 43, "650 nm": 45}, "permittivity_at_633_nm": {"ε1": 5.4, "ε2": 13}, "dip_in_reflectance": {"wavelength_nm": 600, "reflectance_percent": 38}, "interband_ε2": {"0.5 eV": 27, "0.75 eV": 10, "1 eV": 19, "1.25 eV": 26, "1.5 eV": 22, "2 eV": 12, "3 eV": 21, "5 eV": 10}, "colour_CIELAB": {"L*": 70, "a*": 3, "b*": -9, "C*": 10}, "sunlight_absorbed_by_an_opaque_piece_percent": 49, "daylight_through_a_10_nm_film_percent": 32, "width_of_hyperbolic_range_eV": 0.13, "absorption_of_a_small_sphere_in_water_um2_per_um3": {"400 to 700 nm": 9.6, "700 to 1350 nm": 5.1}, "mean_interband_ε2_from_800_to_2500_nm": 20}, "structure": {"cell": {"a": 4.355, "c": 8.698}, "sites": [["Rh", "4f", "1/3", "2/3", 0.589], ["Zr", "2c", "1/3", "2/3", 0.25], ["Sb", "2a", 0, 0, 0]], "relaxed_in": "r²SCAN", "starting_structure": "a calculated one from the Alexandria database"}, "ground_state": {"method": "r²SCAN", "program": "dft", "energy_above_hull_meV_per_atom": 112, "magnetic_order": "none"}, "notes_on_the_results": {"notes": ["The free electrons' plasma energy is 4.12 eV (4.8 across c and 2.2 along c). The plasmon is given for light polarised across c, where the crystal conducts best. That polarisation's ε₁ first rises through zero at 0.90 eV, but with an ε₂ of 21 that is too damped to count as a plasmon. The lowest zero that is sharp, or has little loss, is the plasmon at 13.80 eV.", "Up to 8 eV, the mean ε₂ of the transitions between bands has local peaks of 27 at 1.3 eV, 22 at 2.8 eV and 7.7 at 7.4 eV. For light polarised across c, the ε₂ of the transitions between bands is already over 1 at 0.3 eV, the lowest energy that is looked at, so no onset is given. A clear window, in which it stays under 1 just above the plasmon, is looked for only where the plasmon lies under 5 eV.", "At 633 nm, depending on the polarisation, it reflects 42% across c and 45% along c, a contrast of 3 points.", "Between 0.5 and 5 eV, a small sphere of it in water absorbs with its most prominent peak at 1.97 eV, where its cross-section for each volume is 12 μm² per μm³ and ε is 2.4 + 11i for the polarisation that absorbs most. By 5 eV that cross-section has risen further, to 51. The sphere's plasmon needs ε₁ near −3.5 and a small ε₂.", "From 0.63 eV to 0.76 eV the crystal is hyperbolic: ε₁ is negative for one polarisation and positive for another, and in both larger in size than ε₂. The loss matters least at 0.68 eV, where ε is −35 + 26i across c and 11 + 6.1i along c. Its lower end is set by the positive ε₁, and just beyond it ε is 7.8 + 7.9i along c. Its upper end is set by the negative ε₁, and just beyond it ε is −16 + 18i across c."]}, "run_times": {"this_property": ["r²SCAN single point with independent-particle optics (8 atoms, 500 k-points, 135 bands, k·p interpolation between the k-points): 96 s on 4 vCPUs (Intel Xeon)."]}}